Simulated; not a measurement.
{"conductor": "PtAl2 (fluorite)", "space_group": "Fm-3m (225)", "shape": "a free-standing wire along [110]", "atoms_in_the_bare_cut's_repeat": "Al4Pt2", "nominal_diameter_nm_at_r²SCAN's_lattice": 0.56, "series": ["The wires of PtAl2 (fluorite) along [110]"], "about": "The ballistic conductance counts the channels that are open along the current, with the atoms at rest. It's the most that this perfect periodic structure could pass, with ideal contacts, and isn't a resistivity: a real line conducts far less once it's longer than a mean free path, and roughness can scatter its surface's states most.", "method": "Plane-wave PAW DFT in VASP, in r²SCAN, PBEsol, RPBE and PBEsol+SOC, at 450 eV, with the datasets Al and Pt, about 11 Å of vacuum and no dipole correction. The structure is r²SCAN's, and in PBEsol and RPBE it's scaled evenly to that method's own bulk volume, without being relaxed again. PBEsol+SOC adds spin–orbit coupling to PBEsol's converged potential, without further self-consistency. The self-consistent run, which gives the work function, has a Gaussian smearing of 0.06 eV, and k-points that span 60 Å or more. In its fixed potential we took the bands and their slopes at 76 k-points in r²SCAN, on a mesh that is 7 times as fine near the Fermi level. Our own script then continued each level linearly across its cell of that mesh, found the chemical potential at 300 K, and averaged the number of open channels over the electrons' energies. The bulk's values are calculated likewise, along the same direction. The nominal diameter and cross-section are those of a cylinder that holds the conductor's atoms at the bulk's mean volume for an atom. The excess energy is at 0 K, over as much of the bulk crystal as its atoms make. 1 fΩ m² is 10⁻¹⁵ Ω m², and one quantum is 77.5 µS.", "structure_found_by": "Of the round cuts of about this diameter through the crystal, we took the one that breaks the fewest bonds for its girth and keeps near the formula, by a count of bonds and not by DFT. It keeps r²SCAN's bulk lattice along its axis, in the shortest repeat. PBEsol relaxed all its atoms, both as cut and from a shaken start with no symmetry. The shaken one ended no lower, to within 4 meV, so r²SCAN then relaxed the other. Longer repeats and other packings weren't searched, so it needn't be the lowest form, and a real wire might reconstruct or break up. r²SCAN's relaxation has 0.1 eV of smearing, and k-points that span 80 Å or more. With those it also tried a start with parallel moments and one with mixed signs. No moment of 0.1 μB stayed that lowers the cell by 3 meV, so the final runs start with no spin. r²SCAN was also searched again with its final run's settings, from parallel and mixed moments, and the lowest settled state is taken if it's over 3 meV lower, in that method alone and with no further relaxation.", "tests": "Our sums gave free electrons' exact conductance within 1% in one, two and three dimensions, but they can miscount at a node or a small gap, usually upwards, unless the mesh there is very fine. Several metals' bulk conductances are within about 1% of those that a second code, our DFT code, gave by another method, and CoSi's and CuAl2's within 3%. A finer mesh moved most tested bulks' by at most about 1%. In six wires, of Cu, Ru, Mo, NiAl, CoSi and NbAs, a cutoff of 600 eV, 5 Å more vacuum or denser k-points in the self-consistent run moved r²SCAN's conductance by at most 1.3%, its excess energy by 0.2% and its work function by 0.09 eV (2%). Two other settings matter more. ", "lab_check": "The conductance hasn't been checked against measurements. The work functions missed our check, on 24 clean faces of ten elements, in films of 1.5 nm or more, against Derry, Kern and Worth's recommended values (as arXiv:1902.07811 quotes them). On average r²SCAN's were 0.28 eV (5.9%) off, PBEsol's 0.20 eV (4.2%) and RPBE's 0.41 eV (8.7%), mostly too low, where our mark was 5%. Their changes between faces were 38 to 43% off, against a mark of 35%, though about 89% had the right sign.", "doubts": ["Some of these results are doubtful; see the notes after them."], "results": {"r²SCAN": {"ballistic_conductance_along": {"[110]": {"in_quanta_of_2e2_over_h": 3.61, "per_area_of_the_cross_section_per_fOhm_m2": 1.14, "the_bulk's_per_fOhm_m2": 0.89, "over_the_bulk's": 1.28, "quanta_with_the_chemical_potential_shifted_by_eV": {"-0.2": 2.0, "-0.1": 1.67, "+0.1": 3.57, "+0.2": 2.36}, "conductivity_over_the_bulk's_if_all_states_had_one_lifetime": 0.838}}, "density_of_states_at_the_chemical_potential_per_eV_and_atom_of_the_conductor": 0.691, "the_bulk's_density_of_states": 0.376, "work_function_eV": 4.26, "excess_energy_eV_per_atom": 1.371, "excess_energy_per_nominal_surface_J_m2": 1.8}, "PBEsol": {"lengths_scaled_by": 0.9993, "ballistic_conductance_along": {"[110]": {"in_quanta_of_2e2_over_h": 3.56, "per_area_of_the_cross_section_per_fOhm_m2": 1.12, "the_bulk's_per_fOhm_m2": 0.89, "over_the_bulk's": 1.26, "quanta_with_the_chemical_potential_shifted_by_eV": {"-0.2": 1.56, "-0.1": 1.6, "+0.1": 3.49, "+0.2": 2.74}, "conductivity_over_the_bulk's_if_all_states_had_one_lifetime": 0.836}}, "density_of_states_at_the_chemical_potential_per_eV_and_atom_of_the_conductor": 0.702, "the_bulk's_density_of_states": 0.392, "work_function_eV": 4.26, "excess_energy_eV_per_atom": 1.394, "excess_energy_per_nominal_surface_J_m2": 1.83}, "RPBE": {"lengths_scaled_by": 1.0129, "ballistic_conductance_along": {"[110]": {"in_quanta_of_2e2_over_h": 3.42, "per_area_of_the_cross_section_per_fOhm_m2": 1.05, "the_bulk's_per_fOhm_m2": 0.865, "over_the_bulk's": 1.21, "quanta_with_the_chemical_potential_shifted_by_eV": {"-0.2": 1.18, "-0.1": 1.25, "+0.1": 3.45, "+0.2": 2.27}, "conductivity_over_the_bulk's_if_all_states_had_one_lifetime": 0.693}}, "density_of_states_at_the_chemical_potential_per_eV_and_atom_of_the_conductor": 0.803, "the_bulk's_density_of_states": 0.403, "work_function_eV": 4.13, "excess_energy_eV_per_atom": 1.115, "excess_energy_per_nominal_surface_J_m2": 1.42}, "PBEsol+SOC": {"lengths_scaled_by": 0.9993, "ballistic_conductance_along": {"[110]": {"in_quanta_of_2e2_over_h": 3.21, "per_area_of_the_cross_section_per_fOhm_m2": 1.01, "the_bulk's_per_fOhm_m2": 0.857, "over_the_bulk's": 1.18, "quanta_with_the_chemical_potential_shifted_by_eV": {"-0.2": 2.05, "-0.1": 1.76, "+0.1": 3.9, "+0.2": 2.93}, "conductivity_over_the_bulk's_if_all_states_had_one_lifetime": 0.779}}, "density_of_states_at_the_chemical_potential_per_eV_and_atom_of_the_conductor": 0.733, "the_bulk's_density_of_states": 0.395}}, "agreement_on_the_conductance_per_area": {"[110]": {"range_across_methods_as_percent_of_their_mean": 11, "it_is": "above the bulk's in every method"}}, "inside_the_wire": {"about": "In r²SCAN. The shares of the conductance along [110] weigh each state by its projections on the atoms' spheres, which favour d orbitals.", "a_bond_joins_atoms_of_the_ideal_cut_within_A": 3.07, "percent_of_the_bulk's_bonds_lost": 46, "mean_change_in_a_bond's_length_percent": -3.3, "widest_distance_across_between_nuclei_A": 5.0, "percent_of_atoms_that_lost_a_bond": 100, "percent_of_the_conductance_on_those": 100}, "structure_in_r²SCAN": {"repeat_A": [[4.172, 0.0, 0.0]], "currents'_directions": {"[110]": [1.0, 0.0, 0.0]}, "atoms_A": [["Pt", 0.0, 4.114, 6.18], ["Al", 2.086, 5.308, 6.883], ["Al", 0.0, 4.658, 8.556], ["Al", 2.086, 3.099, 5.335], ["Al", 0.0, 1.649, 6.175], ["Pt", 2.086, 5.623, 9.219]]}, "notes_on_the_results": {"doubts": ["An atom moved by 0.6 Å from the ideal cut, so this has partly rebuilt itself, and may no longer have the named faces or the crystal's packing.", "In r²SCAN, PBEsol and RPBE the conductance changes by over half within 0.1 eV of the chemical potential, so a small error in the levels would move it much."]}, "run_times": ["r²SCAN relaxation of a bulk crystal, in VASP, 2 runs (3 atoms): 27 to 54 s each on 16 vCPUs (Intel Xeon).", "r²SCAN bands of a bulk crystal, in VASP (3 atoms): 103 s on 32 vCPUs (Intel Xeon).", "PBEsol relaxation of a bulk crystal, in VASP, 2 runs (3 atoms): 10 to 24 s each on 16 vCPUs (Intel Xeon).", "PBEsol bands of a bulk crystal, in VASP (3 atoms): 41 s on 32 vCPUs (AMD EPYC).", "RPBE relaxation of a bulk crystal, in VASP, 2 runs (3 atoms): 9 to 19 s each on 16 vCPUs (AMD EPYC, Intel Xeon).", "RPBE bands of a bulk crystal, in VASP (3 atoms): 67 s on 32 vCPUs (AMD EPYC).", "PBEsol bands with spin–orbit coupling of a bulk crystal, in VASP (3 atoms): 295 s on 32 vCPUs (Intel Xeon).", "PBEsol relaxation of a wire, in VASP, 2 runs (6 atoms): 107 to 195 s each on 16 vCPUs (AMD EPYC, Intel Xeon).", "r²SCAN relaxation of a wire, in VASP (6 atoms): 337 s on 16 vCPUs (AMD EPYC).", "r²SCAN single point of a wire, in VASP, 4 runs (6 atoms): 170 to 274 s each on 16 vCPUs (AMD EPYC, Intel Xeon).", "r²SCAN bands of a wire, in VASP (6 atoms): 388 s on 16 vCPUs (Intel Xeon).", "r²SCAN single point of a bulk crystal, in VASP (3 atoms): 123 s on 16 vCPUs (Intel Xeon).", "PBEsol bands of a wire, in VASP (6 atoms): 198 s on 16 vCPUs (AMD EPYC).", "PBEsol single point of a bulk crystal, in VASP (3 atoms): 43 s on 16 vCPUs (Intel Xeon).", "RPBE bands of a wire, in VASP (6 atoms): 175 s on 16 vCPUs (Intel Xeon).", "RPBE single point of a bulk crystal, in VASP (3 atoms): 90 s on 16 vCPUs (AMD EPYC).", "PBEsol bands with spin–orbit coupling of a wire, in VASP (6 atoms): 569 s on 16 vCPUs (Intel Xeon)."]}